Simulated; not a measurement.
{"formula": "InAsSe", "space_group": "Pnma", "property": "point defect", "of": {"defect": "Se vacancy"}, "method": {"name": "DD-RSH-CAM supercell at one k-point, with the atoms held where r²SCAN+rVV10 left them after a search in PBEsol, and corrected for its size", "program": "VASP 6.6.1, with our DFT code for the band gap and the permittivities, and pydefect 0.10.1 for the correction", "known_error": "Seven anion vacancies' levels were 0.2 eV from measured ones on average."}, "notes": ["Charges from +2 to −2 were calculated, in a supercell of 48 atoms whose images lie 10.8 Å apart. There, at one mean-value k-point, away from Γ, VASP relaxed 15 defect structures with PBEsol, and then, with r²SCAN+rVV10, the best at each charge that the defect held. A relaxation stops, often at its first step in the second functional, once it is predicted to gain under 4 meV more in the first or 8 meV in the second, and that gain is counted. One that runs out of steps may have up to 50 meV left. The size correction (after Kumagai and Oba) uses a static permittivity taken as 11.1 to 13.9 by axis. In our DFT code's perturbation theory with r²SCAN a polar vibration is too near zero in frequency to fix the permittivity, and that vibration is taken as real and very soft.", "Only the nearest neighbours are listed, so longer bonds may be left out."], "caution": "Some of these results are doubtful; see the notes after them.", "structure": {"cell": {"a": 7.496, "b": 3.895, "c": 11.003}, "sites": [["In", "4c", 0.1605, 0.25, 0.0845], ["As", "4c", 0.0074, 0.25, 0.4242], ["Se", "4c", 0.0491, 0.25, 0.8461]], "relaxed_in": "r²SCAN+rVV10", "starting_structure": "a calculated one from the Alexandria database"}, "values": {"host_band_gap_eV": 1.33, "stable_charges": null, "transition_levels": [{"charges": "+1/0", "above_valence_band_eV": null, "below_conduction_band_eV": null}]}, "ground_state": {"method": "r²SCAN+rVV10", "program": "our DFT code", "energy_above_hull_meV_per_atom": 41, "magnetic_order": "none"}, "notes_on_the_results": {"notes": ["VASP then ran DD-RSH-CAM on three of the defect's structures and on the perfect cell, with the atoms held. Those are the states that were stable in r²SCAN or might become so, and the hybrid hasn't tested any other charge. The valence-band top is the perfect cell's highest level, moved by r²SCAN's step from its k-point to the true top, and the gap of 1.3 eV is DD-RSH-CAM's by our DFT code. DD-RSH-CAM's share of exact exchange falls from 100% at short range to 10% at long range, which is the inverse of the crystal's electronic permittivity, and is half way between at 0.4 Å.", "A carrier is widely spread in the hybrid. In so small a cell its exchange with itself and the size correction then make its level too deep, so that isn't settled.", "As the Fermi level rises through the gap, the defect's charge seems to go from +1 to 0. (+1/0) isn't settled, and came out 0.34 eV above the valence-band top and 1.00 eV below the conduction-band bottom. No negative state was found to be stable in the gap.", "Counting from the valence-band top, the study from r²SCAN+rVV10's energies, in HSE06's gap of 1.2 eV, has no level in the gap.", "At a charge of 0, one In atom nearby moves 1.0 Å away from the site, and then has 2 Se at 2.62 Å and 2 As at 2.68 to 2.96 Å. At a charge of +1, with one unpaired electron and 51% of the atoms' spin on three As, one In atom nearby moves 1.1 Å away from the site, and then has 2 Se at 2.64 Å and 2 As at 2.67 to 2.87 Å.", "At a charge of +1 a carrier has a wide orbital, which in so small a cell gains up to 0.18 eV too much by exchange with itself, so it may be bound that much less.", "The remaining notes are on the crystal's structure and ground state.", "At its size, the gap in r²SCAN+rVV10 is typically 20 to 40% too narrow, by our tests, and can be under half the real one."]}, "run_times": {"this_property": ["Our DFT code, r²SCAN DFPT permittivity and Born charges with their ground state (12 atoms, 72 k-points, 200-point k-mesh for the density and further k-points of its own for the field's response): 3.8 min on 16 vCPUs (AMD EPYC).", "Our DFT code, RPA@r²SCAN dielectric matrix at one q-point with its ground state (12 atoms, 2 k-points, 1,340 empty bands, 150 eV screening cutoff): 29 s on 16 vCPUs (Intel Xeon).", "Our DFT code, DD-RSH-CAM single point (12 atoms, 48 k-points): 88 s on 16 vCPUs (AMD EPYC).", "Our DFT code, DD-RSH-CAM's screened stand-in single point with band energies (12 atoms, 48 k-points, bands at 1 k-point): 85 s on 16 vCPUs (AMD EPYC).", "Our DFT code, r²SCAN single point, 2 runs (12 atoms): 6 s (30 k-points) and 15 s (120 k-points) on 4 vCPUs (AMD EPYC).", "Our DFT code, r²SCAN single point with band energies (12 atoms, 30 k-points, bands at 67 k-points): 8 s on 16 vCPUs (AMD EPYC).", "Our DFT code, r²SCAN single point with band energies, 4 runs (12 atoms): from 7 s (30 k-points, bands at 7 k-points) to 15 s (72 k-points, bands at 4 k-points) on 4 vCPUs, summing to 40 s.", "Our DFT code, HSE06 single point with band energies (12 atoms, 48 k-points, bands at 3 k-points): 1.7 min on 16 vCPUs (AMD EPYC).", "Our DFT code, r²SCAN DFPT Γ-point phonons, permittivity and Born charges with their ground state (12 atoms, 72 k-points, 200-point k-mesh for the density and further k-points of its own for the field's response): 7 s on one H100 GPU.", "pydefect, finite-size charge corrections, 18 runs: 2 to 3 s each on 4 vCPUs, summing to 45 s.", "Its runs, timed or not, include those on the perfect crystal, and the semilocal search for the defect's structures."]}}